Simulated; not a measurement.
{"title": "On SnF₄(001), one Sn atom takes 4 HCOO in exchange for the surface's halide", "sort": "ligand exchange", "process": "A model of a step in thermal atomic layer etching. Materials and reagents are varied systematically, so this pair needn't be a known or workable etch.", "surface": "SnF₄(001). The reacting atom is one of the top Sn atoms, chosen for its low coordination. It starts with 6 F as neighbours, of which 2 F are terminal.", "notation": "Each energy is that of its equation's right side less the left, so it's negative where energy is released. What isn't in square brackets is a gas.", "series": [{"series": "On fluorides and fluorinated surfaces, a metal atom takes 4 HCOO in exchange for the surface's halide", "what_changes": "the surface", "here": "SnF₄(001)"}, {"series": "On SnF₄(001), one Sn atom takes 4 of an anionic ligand in exchange for the surface's halide", "what_changes": "the ligand", "here": "HCOO"}, {"series": "On SnF₄(001), one Sn atom takes one HCOO after another", "what_changes": "their number", "here": 4}, {"series": "On fluorides and fluorinated surfaces, a metal atom takes as many HCOO as its valence", "what_changes": "the surface", "here": "SnF₄(001)"}], "method": {"slab": "The slab was cut from the crystal, at r²SCAN+rVV10's lattice, as a stoichiometric and nonpolar one whose ending the learned potential PET-MAD chose. Both its sides were relaxed in r²SCAN+rVV10 before its lowest atoms were held. For this record DFT relaxed all but the 40 held atoms of the slab's 150 (Sn₃₀F₁₂₀), in a periodic cell of 12.84 by 12.84 Å at 90° (1.65 nm²) that is 30 Å high.", "dft": "Plane-wave PAW DFT in our DFT code, with a cutoff of 570 eV (around which the plane waves fade out), the Γ point alone, Gaussian smearing of 0.02 eV and a dipole correction. Each gas is one molecule in a box, at the same cutoff. Structures were converged on r²SCAN+rVV10's own forces, to 0.03 eV/Å unless a doubt says otherwise, by our optimiser, in which a learned potential only chooses the next point. Each energy is then a single point with a search for lower electronic states, magnetic ones included. The values in HSE06-D3(BJ), rev-vdW-DF2, RPBE and ωB97M-V are such single points on r²SCAN+rVV10's structures, and not those methods' own minima or saddles. RPBE has no dispersion term, so can put a state that dispersion binds, as it does a large adsorbed molecule, far too high.", "search": "Each changed surface was searched with the potential PET-MAD-S 1.6, learned from r²SCAN without spin, with D3(BJ) added, in 480 relaxations from random starts, short hot dynamics, ligands placed anew and hops of anions. Only forms in which every ligand is whole and bonded to the reacting atom, and no other metal atom has moved by over 1.6 Å, were counted. Those counts include a deeper search, from new starts and with more moves of anions, for the surface with 3 HCOO on its Sn atom and 3 F fewer, the surface with 4 HCOO on its Sn atom and 4 F fewer and the surface without its Sn atom and 4 F. The vacancy was also searched without the limit on moves, which gained 0.1 eV at most. Molecules' shapes and spins were searched with the learned potential OrbMol-v2. DFT relaxed the lowest one or few of each, and its own lowest is given. A lower form may exist.", "crystal": "The bulk crystal is SnF₄ in the space group I4/mmm, relaxed in r²SCAN+rVV10, with a 6×6×7 mesh of k-points."}, "known_errors": ["This sort missed our check against the temperatures at which chlorosilanes and TiCl₄ begin to etch fluoride powders, which tests only an order. Over 17 cases, the energy of an atom's whole removal from one flat face in r²SCAN+rVV10 put 28 of 38 like pairs (74%) in the measured order, where the mark was 75% and chance gives 50%. Those cases rest on seven slabs, and no other ligand or sort of surface was tested.", "A search with twice the effort and another seed led DFT to a form of one of the changed surfaces over 0.1 eV lower in 11 of 46 repeated cases (by up to 1.33 eV). Those repeats were made without any deeper search. On halides, slabs with 1.5 to 2.1 times the atoms changed 12 cases' energies by 0.076 eV on average (2.1% of their mean size), and by at most 0.22. VASP, on the same structures and where it found the same total moments, changed 26 cases' energies by 0.035 eV on average (1.3% of their mean size), and by at most 0.18. A finer k-mesh changed 24 cases' energies by 0.007 eV on average (0.2% of their mean size), and by at most 0.08.", "With two or more ligands on the atom, one search alone can miss a far lower form. ", "Molecules and crystals passed our check of the changes between like cases, against measured or tabulated enthalpies, which include the vibrations that these energies lack. r²SCAN+rVV10's mean errors, with their shares of the enthalpies' mean size, were 0.17 eV (5%) for 19 sublimations of halides, 0.10 eV (9%) for 13 gaseous dimers and adducts, 0.31 eV (33%) for 9 gas reactions that each exchange two to four F for Cl (half of it from InF₃ alone) and 0.33 eV (35%) for 4 reactions that form gaseous acetylacetonates. In the first two groups its values mostly lie above the enthalpies. On r²SCAN+rVV10's structures the four shares were 4, 8, 50 and 52% in HSE06-D3(BJ); 11, 10, 39 and 46% in rev-vdW-DF2; 43, 42, 41 and 53% in RPBE; 4, 5, 35 and 24% in ωB97M-V.", "Energies are electronic ones, extrapolated to no smearing, with no zero-point, thermal or entropy terms and no spin–orbit coupling. They hold for this slab and coverage, and the slab's size wasn't varied for this case.", "These are differences between minima. No barrier was calculated, nor any decomposition of the ligands, and each gas is the one written molecule, though some would condense or form larger ones."], "values": [{"quantity": "energy to take up the last ligand from its acid", "definition": "[the surface with 3 HCOO on its Sn atom and 3 F fewer] + HCOOH → [the surface with 4 HCOO on its Sn atom and 4 F fewer] + HF", "eV": {"r²SCAN+rVV10": -0.18, "HSE06-D3(BJ)": -0.14, "rev-vdW-DF2": -0.24, "RPBE": 0.08, "ωB97M-V": -0.17}, "agreement": "The 4 methods with dispersion agree on the sign, and span 0.10 eV, or 56% of r²SCAN+rVV10's value. RPBE, without dispersion, has the opposite sign to r²SCAN+rVV10."}, {"quantity": "energy for the atom to leave with its ligands", "definition": "[the surface with 4 HCOO on its Sn atom and 4 F fewer] → [the surface without its Sn atom and 4 F] + Sn(HCOO)₄", "eV": {"r²SCAN+rVV10": 4.05, "HSE06-D3(BJ)": 3.59, "rev-vdW-DF2": 3.0, "RPBE": 0.49, "ωB97M-V": 3.99}, "agreement": "The 4 methods with dispersion agree on the sign, and span 1.05 eV, or 26% of r²SCAN+rVV10's value. RPBE, without dispersion, has the same sign as r²SCAN+rVV10."}, {"quantity": "energy for the atom to leave as its plain halide", "definition": "[the starting surface] → [the surface without its Sn atom and 4 F] + SnF₄", "eV": {"r²SCAN+rVV10": 4.56, "HSE06-D3(BJ)": 4.04, "rev-vdW-DF2": 3.28, "RPBE": 1.47, "ωB97M-V": 4.3}, "agreement": "The 4 methods with dispersion agree on the sign, and span 1.28 eV, or 28% of r²SCAN+rVV10's value. RPBE, without dispersion, has the same sign as r²SCAN+rVV10."}, {"quantity": "energy of the whole removal from this site", "definition": "[the starting surface] + 4 HCOOH → [the surface without its Sn atom and 4 F] + Sn(HCOO)₄ + 4 HF", "eV": {"r²SCAN+rVV10": 4.0, "HSE06-D3(BJ)": 3.75, "rev-vdW-DF2": 2.9, "RPBE": 1.85, "ωB97M-V": 3.89}, "agreement": "The 4 methods with dispersion agree on the sign, and span 1.10 eV, or 28% of r²SCAN+rVV10's value. RPBE, without dispersion, has the same sign as r²SCAN+rVV10."}, {"quantity": "energy of the whole removal from the bulk crystal", "definition": "[one Sn atom's share of the bulk crystal] + 4 HCOOH → Sn(HCOO)₄ + 4 HF", "eV": {"r²SCAN+rVV10": 1.57, "HSE06-D3(BJ)": 1.45, "rev-vdW-DF2": 1.09, "RPBE": 0.67, "ωB97M-V": 1.56}, "agreement": "The 4 methods with dispersion agree on the sign, and span 0.48 eV, or 31% of r²SCAN+rVV10's value. RPBE, without dispersion, has the same sign as r²SCAN+rVV10."}], "notes": ["In the search for the surface with 4 HCOO on its Sn atom and 4 F fewer, the learned potential met a form 0.27 eV below its own lowest, in which a ligand broke up or bonded to another atom than a metal's, and which DFT didn't calculate. That form was passed over, so the state may be metastable."], "states": {"about": "All of these are r²SCAN+rVV10's, unless a key names another method. An atom's number is its place in the cell, and a bonded neighbour is any atom within about 1.3 times the sum of the covalent radii. A slab's gap and edges are those of the whole thin slab at its k-points, surface states and underside included, so they aren't the material's own. Where a molecule has no bound empty level, its LUMO is a state of its box. The dipole is the whole cell's, and is positive where its positive end is on top. Numbers differ from state to state. Positions are those of the reacting atom, its ligands and their bonded neighbours, or of the atoms around a vacancy, with the vacuum along +z.", "each": [{"state": "the starting surface", "formula": "Sn₃₀F₁₂₀", "bonded_neighbours_Å": {"Sn13": "F79 1.87, F80 1.89, F78 2.03, F83 2.03, F117 2.03, F92 2.03"}, "bonds_that_tie_it_to_the_surface_Å": {"Sn13": [2.03, 2.03, 2.03, 2.03]}, "bader_charges_e": {"Sn13": 2.87}, "gap_eV": {"r²SCAN+rVV10": 4.47, "HSE06-D3(BJ)": 5.94}, "band_edges_from_the_vacuum_eV": {"r²SCAN+rVV10": {"highest_filled": -11.32, "lowest_empty": -6.85}, "HSE06-D3(BJ)": {"highest_filled": -12.55, "lowest_empty": -6.61}}, "dipole_e_Å": 0.0, "positions_Å": "Sn13 6.42 0.00 15.54; F78 7.06 1.93 15.56; F79 6.42 0.00 17.41; F80 6.42 0.00 13.65; F83 8.35 -0.64 15.56; F92 5.78 -1.93 15.56; F117 4.49 0.64 15.56"}, {"state": "the surface with 3 HCOO on its Sn atom and 3 F fewer", "formula": "Sn₃₀C₃H₃O₆F₁₁₇", "other_starts_relaxed_by_dft_lie_higher_by_eV": [0.0, 0.15, 0.15, 0.16, 0.25, 0.29], "bonded_neighbours_Å": {"Sn13": "F79 1.89, F77 2.01, F82 2.05, O150 2.08, O156 2.08, O154 2.12"}, "bonds_that_tie_it_to_the_surface_Å": {"Sn13": [2.01, 2.05]}, "ligands'_bonds_to_metal_atoms_Å": ["HCOO: O148–Sn16 2.08, O150–Sn13 2.08", "HCOO: O152–Sn4 2.05, O154–Sn13 2.12", "HCOO: O156–Sn13 2.08, O158–Sn13 2.70, O158–Sn22 2.16"], "rise_from_its_starting_place_Å": 0.83, "bader_charges_e": {"Sn13": 2.72, "O148": -1.23, "O150": -1.22, "O152": -1.22, "O154": -1.24, "O156": -1.19, "O158": -1.24, "sum over the ligands": -1.74}, "gap_eV": {"r²SCAN+rVV10": 4.03, "HSE06-D3(BJ)": 5.31}, "dipole_e_Å": 1.2}, {"state": "the surface with 4 HCOO on its Sn atom and 4 F fewer", "formula": "Sn₃₀C₄H₄O₈F₁₁₆", "other_starts_relaxed_by_dft_lie_higher_by_eV": [0.26, 0.35, 0.39, 0.42, 0.47], "bonded_neighbours_Å": {"Sn13": "F46 2.06, F90 2.16, O149 2.07, O157 2.12, O159 2.13, O151 2.17, O161 2.18, C160 2.51"}, "bonds_that_tie_it_to_the_surface_Å": {"Sn13": [2.06, 2.16]}, "ligands'_bonds_to_metal_atoms_Å": ["HCOO: O147–Sn22 2.14, O149–Sn13 2.07", "HCOO: O151–Sn13 2.17, O153–Sn4 2.04", "HCOO: O155–Sn10 2.07, O157–Sn13 2.12", "HCOO: O159–Sn13 2.13, C160–Sn13 2.51, O161–Sn13 2.18"], "rise_from_its_starting_place_Å": 1.41, "bader_charges_e": {"Sn13": 2.64, "O147": -1.23, "O149": -1.19, "O151": -1.25, "O153": -1.22, "O155": -1.24, "O157": -1.19, "O159": -1.18, "O161": -1.21, "sum over the ligands": -2.28}, "gap_eV": {"r²SCAN+rVV10": 3.59, "HSE06-D3(BJ)": 4.75}, "band_edges_from_the_vacuum_eV": {"r²SCAN+rVV10": {"highest_filled": -9.21, "lowest_empty": -5.62}, "HSE06-D3(BJ)": {"highest_filled": -10.1, "lowest_empty": -5.35}}, "dipole_e_Å": 1.03, "positions_Å": "Sn4 10.31 -1.19 15.43; Sn10 7.90 4.01 15.71; Sn13 6.84 -0.62 16.95; Sn22 2.13 1.31 16.00; F46 8.33 -0.84 15.55; F90 5.68 -2.12 15.92; O147 4.11 0.50 16.17; C148 4.86 0.54 15.17; O149 6.08 0.21 15.22; H150 4.50 0.89 14.21; O151 8.56 0.07 18.08; C152 9.73 -0.34 18.25; O153 10.43 -1.04 17.46; H154 10.22 -0.06 19.19; O155 7.26 2.21 16.50; C156 6.50 2.18 17.52; O157 6.12 1.08 18.00; H158 6.15 3.10 18.00; O159 5.96 -1.56 18.64; C160 6.78 -2.53 18.58; O161 7.67 -2.50 17.68; H162 6.74 -3.34 19.30"}, {"state": "HCOOH", "formula": "CH₂O₂", "bonded_neighbours_Å": {"H1": "O2 0.97"}, "bader_charges_e": {"H1": 0.59, "O4": -1.21}}, {"state": "HF", "formula": "HF", "bonded_neighbours_Å": {"H1": "F2 0.92"}, "bader_charges_e": {"H1": 0.72, "F2": -0.72}}, {"state": "the surface without its Sn atom and 4 F", "formula": "Sn₂₉F₁₁₆", "other_starts_relaxed_by_dft_lie_higher_by_eV": [0.0, 0.07, 0.16], "bonded_neighbours_Å": {"F82": "Sn4 1.90", "F78": "Sn21 1.90", "F77": "Sn10 1.86", "F79": "Sn20 1.90", "Sn21": "F113 1.88, F78 1.90, F114 1.92, F123 2.08, F112 2.10, F143 2.13", "Sn15": "F92 1.86, F93 1.88, F102 2.00, F124 2.01, F91 2.04", "Sn10": "F77 1.86, F70 1.88, F67 2.00, F68 2.01, F69 2.04", "Sn20": "F105 1.89, F79 1.90, F111 2.02, F75 2.03, F99 2.04, F110 2.04"}, "gap_eV": {"r²SCAN+rVV10": 3.42, "HSE06-D3(BJ)": 4.88}, "dipole_e_Å": 0.05, "positions_Å": "Sn10 7.72 16.62 15.20; Sn15 5.11 9.08 15.18; Sn20 5.14 15.41 11.73; Sn21 2.71 14.12 15.61; F77 7.22 15.30 16.40; F78 4.50 13.52 15.63; F79 5.30 15.49 13.62; F82 8.34 12.18 15.63"}, {"state": "Sn(HCOO)₄", "formula": "SnC₄H₄O₈", "other_starts_relaxed_by_dft_lie_higher_by_eV": [0.13], "bonded_neighbours_Å": {"Sn1": "8 O at 2.18 to 2.23, C3 2.55, C7 2.55, C15 2.55, C11 2.55"}, "bader_charges_e": {"Sn1": 2.52, "O2": -1.21, "O4": -1.21, "O6": -1.21, "O8": -1.21, "O10": -1.21, "O12": -1.21, "O14": -1.21, "O16": -1.21}, "homo_lumo_gap_eV": {"r²SCAN+rVV10": 5.59, "HSE06-D3(BJ)": 6.78}, "positions_Å": "Sn1 9.66 9.16 9.54; O2 10.36 10.78 8.17; C3 9.54 10.39 7.31; O4 8.78 9.40 7.55; H5 9.46 10.90 6.34; O6 9.52 6.99 9.04; C7 10.71 7.01 8.66; O8 11.38 8.09 8.71; H9 11.19 6.10 8.28; O10 11.22 10.13 10.81; C11 10.98 9.30 11.72; O12 10.09 8.41 11.54; H13 11.53 9.33 12.66; O14 7.55 8.75 10.13; C15 7.42 9.94 10.47; O16 8.40 10.75 10.35; H17 6.47 10.31 10.87"}, {"state": "SnF₄", "formula": "SnF₄", "bonded_neighbours_Å": {"Sn1": "F5 1.88, F4 1.88, F2 1.88, F3 1.88"}, "bader_charges_e": {"Sn1": 2.72, "F5": -0.68}}]}, "run_times": ["r²SCAN+rVV10 relaxation in our DFT code, with the learned potential PET-MAD choosing the steps, 23 runs (145 to 162 atoms): 55 to 439 s each on 16 vCPUs (AMD EPYC, Intel Xeon).", "r²SCAN+rVV10 single point in our DFT code, with a search for lower electronic states, 23 runs (145 to 162 atoms): 74 to 436 s each on 16 vCPUs (AMD EPYC, AMD EPYC 9755, Intel Xeon).", "search for low forms with the learned potential PET-MAD and D3(BJ), 11 runs (145 to 162 atoms): 1,946 to 8,498 s each on 16 vCPUs (AMD EPYC, Intel Xeon).", "search for low forms with the learned potential PET-MAD and D3(BJ) (150 atoms): 3,029 s on 32 vCPUs (AMD EPYC).", "rev-vdW-DF2 single point in our DFT code, with a search for lower electronic states, 5 runs (145 to 162 atoms): 54 to 325 s each on 16 vCPUs (AMD EPYC, Intel Xeon).", "RPBE single point in our DFT code, with a search for lower electronic states, 5 runs (145 to 162 atoms): 41 to 164 s each on 16 vCPUs (AMD EPYC, Intel Xeon).", "HSE06-D3(BJ) single point in our DFT code, with a search for lower electronic states, 2 runs (145 to 150 atoms): 19 to 20 s each on one H200.", "ωB97M-V single point in our DFT code, with a search for lower electronic states, 2 runs (145 to 150 atoms): 34 to 40 s each on one H200.", "HSE06-D3(BJ) single point in our DFT code, with a search for lower electronic states, 2 runs (159 to 162 atoms): 20 to 25 s each on one H100.", "ωB97M-V single point in our DFT code, with a search for lower electronic states, 2 runs (159 to 162 atoms): 49 to 50 s each on one H100.", "search for a molecule's low forms with the learned potential OrbMol-v2, 4 runs (2 to 17 atoms): 11 to 46 s each on 8 vCPUs (AMD EPYC).", "r²SCAN+rVV10 relaxation of a molecule in our DFT code, with the learned potential OrbMol-v2 choosing the steps, 5 runs (2 to 17 atoms): 12 to 29 s each on 16 vCPUs (AMD EPYC).", "r²SCAN+rVV10 single point of a molecule in our DFT code, with a search for lower electronic states, 3 runs (2 to 5 atoms): 32 to 40 s each on 8 vCPUs (AMD EPYC).", "rev-vdW-DF2 single point of a molecule in our DFT code, with a search for lower electronic states, 3 runs (2 to 5 atoms): 18 to 21 s each on 8 vCPUs (AMD EPYC).", "RPBE single point of a molecule in our DFT code, with a search for lower electronic states, 3 runs (2 to 5 atoms): 9 to 13 s each on 8 vCPUs (AMD EPYC).", "HSE06-D3(BJ) single point of a molecule in our DFT code, with a search for lower electronic states, 2 runs (2 to 5 atoms): 19 to 28 s each on 8 vCPUs (AMD EPYC).", "ωB97M-V single point of a molecule in our DFT code, with a search for lower electronic states, 2 runs (2 to 5 atoms): 66 to 72 s each on 8 vCPUs (AMD EPYC).", "r²SCAN+rVV10 single point of a molecule in our DFT code, with a search for lower electronic states, 2 runs (17 atoms): 42 to 64 s each on 16 vCPUs (AMD EPYC, Intel Xeon).", "rev-vdW-DF2 single point of a molecule in our DFT code, with a search for lower electronic states (17 atoms): 40 s on 16 vCPUs (AMD EPYC).", "RPBE single point of a molecule in our DFT code, with a search for lower electronic states (17 atoms): 16 s on 16 vCPUs (AMD EPYC).", "HSE06-D3(BJ) single point of a molecule in our DFT code, with a search for lower electronic states, 2 runs (5 to 17 atoms): 10 s each on one H200.", "ωB97M-V single point of a molecule in our DFT code, with a search for lower electronic states, 2 runs (5 to 17 atoms): 13 to 22 s each on one H200.", "HSE06-D3(BJ) single point in our DFT code, with a search for lower electronic states (145 atoms): 587 s on 16 vCPUs (Intel Xeon 6975P-C).", "ωB97M-V single point in our DFT code, with a search for lower electronic states (145 atoms): 1,337 s on 16 vCPUs (AMD EPYC).", "r²SCAN+rVV10 single point of the bulk crystal in our DFT code, with a search for lower electronic states (5 atoms): 7 s on 16 vCPUs (AMD EPYC).", "rev-vdW-DF2 single point of the bulk crystal in our DFT code, with a search for lower electronic states (5 atoms): 5 s on 16 vCPUs (AMD EPYC).", "RPBE single point of the bulk crystal in our DFT code, with a search for lower electronic states (5 atoms): 6 s on 16 vCPUs (AMD EPYC).", "HSE06-D3(BJ) single point of the bulk crystal in our DFT code, with a search for lower electronic states (5 atoms): 16 s on one H200.", "ωB97M-V single point of the bulk crystal in our DFT code, with a search for lower electronic states (5 atoms): 18 s on one H100."]}